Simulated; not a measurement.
{"step": "cyclo[C(CHC)CCHCHCH]* + O* → cyclo[C(CHC)CCCHCH]* + OH*", "face": "Ir(111)", "about": "Part of a network of reactions for the thermal atomic layer deposition of Ir on itself. The slab was cut from the crystal at rev-vdW-DF2's lattice (a = 3.859 Å), and is 11.1 Å thick, with its lowest 67% of atoms held. In rev-vdW-DF2's tests of this slab with Cl, CO and an adatom, a finer k-mesh than the energies' moved an energy of adsorption by up to 0.02 eV (1.0%), a wider cell (where the site was the same) by 0.05 eV (2.3%), and more held layers by 0.06 eV (2.9%), where the percentages are of those energies' mean size.", "method": "Plane-wave PAW DFT in our DFT code. rev-vdW-DF2 made the structures and vibrations, from starts that learned potentials proposed, and r²SCAN+rVV10, optB88-vdW and RPBE are single points on those structures. optB88-vdW is close kin to rev-vdW-DF2, so their agreement shows little, and RPBE has no dispersion, so it binds large fragments too weakly. A star marks what is adsorbed. Each fragment is alone in its cell on a clean face, where a film that grows is crowded and rough. Energies are electronic, with no zero-point energy unless they say so. The slab is Ir96, with its lowest 64 atoms held, in a cell of 1.03 nm² by 30 Å, with a dipole correction. Its k-mesh is 2×2 shifted for structures and 3×3 shifted for energies, which are extrapolated from a Gaussian smearing of 0.2 eV. Each energy had a search for lower electronic states. rev-vdW-DF2's also tested for a magnet, and the other methods have spin only where it found one. Wavenumbers are with the slab held still, so by the reduced mass the stretch of a bond to one of its atoms is too low, by up to about half where that atom is much the lighter. Reactants and products are each at their lowest found, and apart, from runs that aren't among those timed here. Atoms count as bonded within 1.22 times the sum of their covalent radii plus 0.1 Å, and hollows of different stacking aren't told apart.", "search": "The learned potential PET-MAD began 18 scans and 40 guesses with the bonds half made, and refined the lowest, which it also tried at 24 other places. Another learned potential climbed from 32 copies of the lowest tops. DFT tried 3 of the lowest paths, and a lower one may exist. Moves between sites and conformers are taken to be faster than the step. One calculator jumped between all these structures, which is the likely cause of any warning on its trajectory's energy.", "known_errors": ["Against 15 barriers of small molecules on Ru, Rh, Ir and NiAl, derived from measurements (three are those of functionals that match molecular beams, one of them RPBE), the mean absolute error was 0.41 eV (46% of the mean size) in rev-vdW-DF2, 0.50 (55%) in r²SCAN+rVV10, 0.35 (39%) in optB88-vdW and 0.16 (18%) in RPBE. On average rev-vdW-DF2 put the 7 from the gas 0.56 eV (77%) too low, the 5 splittings on the surface 0.29 eV (31%) too low and the 3 recombinations 0.28 eV (22%) too high. In rev-vdW-DF2, 29 differences between them of over 0.2 eV (0.87 on average) were 58% off, and 86% had the right sign. So rev-vdW-DF2 missed our pass mark (0.2 eV and 25%, with differences under 50% off and 85% right in sign). RPBE met it. Trends between faces are barely tested. No measured case had a halogen, a precursor or a large ligand, or was on Mo or a silicide.", "A random 162 steps were searched again on PET-MAD alone, about three times as hard and from another seed. In rev-vdW-DF2 its top was over 0.1 eV lower (about 14% of a typical barrier) in 24, and that much higher in 11. Only 10 of the lower ones were converged saddles that lead to the products, and those were at most 0.5 eV lower.", "As a test of the program alone, VASP made r²SCAN+rVV10 single points on the same structures for 1099 steps of smaller fragments without spin. Its barriers differed from our DFT code's by a mean 0.004 eV (0.6% of their mean size), and by at most 0.03."], "outcome": "The top is a saddle that was converged on DFT's forces, with a negative curvature along its mode. DFT relaxations from its two sides gave the structures before and after it. Those could stop at 0.05 eV/Å, so either may be a shelf and no true minimum.", "top_above_the_reactants_eV": {"rev-vdW-DF2": 1.55, "r²SCAN+rVV10": 1.67, "optB88-vdW": 1.49, "RPBE": 1.38, "range": "0.29 eV, 19% of their mean size (0.18 eV without RPBE)"}, "reaction_energy_eV": {"rev-vdW-DF2": 0.72, "r²SCAN+rVV10": 0.84, "optB88-vdW": 0.57, "RPBE": 0.28, "range": "0.56 eV, 93% of their mean size (0.27 eV without RPBE)", "signs": "agree"}, "rates": {"about": "By transition-state theory, at kT/h over the highest in free energy of the top and the two sides, with no tunnelling, diffusion or count of equivalent paths. Where two fragments meet, a constant is per site, and is to be multiplied by both coverages. The adsorbate's atoms vibrate harmonically on a rigid slab, with imaginary modes and those under 50 cm⁻¹ raised to that, which understates the entropy of what is loosely bound.", "°C": [200, 300, 400], "forward": {"rev-vdW-DF2_zero_point_change_to_the_top_eV": -0.15, "rev-vdW-DF2_prefactor_over_the_top_at_300_°C_per_s": "3.5e+13", "log10_rate_constant_per_s": {"rev-vdW-DF2": [-1.4, 1.3, 3.2], "r²SCAN+rVV10": [-2.7, 0.2, 2.3], "optB88-vdW": [-0.8, 1.8, 3.6], "RPBE": [0.3, 2.7, 4.4], "range": [3.0, 2.5, 2.1], "range_without_RPBE": [1.9, 1.6, 1.3]}}, "backward": {"rev-vdW-DF2_zero_point_change_to_the_top_eV": -0.16, "rev-vdW-DF2_prefactor_over_the_top_at_300_°C_per_s": "1.3e+12", "log10_rate_constant_per_s": {"rev-vdW-DF2": [5.0, 6.3, 7.2], "r²SCAN+rVV10": [5.0, 6.2, 7.1], "optB88-vdW": [4.0, 5.4, 6.4], "RPBE": [2.1, 3.8, 5.1], "range": [2.9, 2.5, 2.1], "range_without_RPBE": [1.0, 0.9, 0.8]}}}, "in_rev-vdW-DF2": {"apart": {"cyclo[C(CHC)CCHCHCH]*": "C to 3 Ir; C to 1 Ir (×5); C to 2 Ir", "O*": "O to 3 Ir", "cyclo[C(CHC)CCCHCH]*": "C to 3 Ir; C to 2 Ir; C to 1 Ir", "OH*": "O to 2 Ir"}, "along_the_path": {"before": {"eV_against_the_top_on_the_structures_mesh": -1.21, "parting_C6–H7_Å": 1.09, "forming_H7–O12_Å": 2.61, "bonded": "C to 3 Ir; C to 1 Ir (×3); C to 2 Ir; O to 3 Ir"}, "top": {"eV_against_the_top_on_the_structures_mesh": 0.0, "parting_C6–H7_Å": 1.45, "forming_H7–O12_Å": 1.21, "bonded": "C to 3 Ir; C to 1 Ir (×3); C to 2 Ir; O to 2 Ir"}, "after": {"eV_against_the_top_on_the_structures_mesh": -0.34, "parting_C6–H7_Å": 2.27, "forming_H7–O12_Å": 0.99, "bonded": "C to 3 Ir; C to 1 Ir (×3); C to 2 Ir; O to 2 Ir"}}, "at_the_top": {"bonds_to_the_slab_Å": {"C1–Ir(s)": [1.98, 2.07, 2.09], "C2–Ir(s)": [2.19], "C4–Ir(s)": [2.26], "C5–Ir(s)": [1.98, 2.33], "C6–Ir(s)": [2.12], "O12–Ir(s)": [2.06, 2.11]}, "own_bonds_Å": {"C1–C2": 1.45, "C2–C4": 1.52, "C4–C5": 1.48, "C5–C6": 1.46, "C6–C8": 1.45, "C4–C10": 1.46, "C8–C10": 1.39, "H7–O12": 1.21}, "bader_charge_e": -1.26, "bader_charges_e": {"C1": -0.37, "C2": -0.05, "C4": -0.08, "C5": -0.22, "C6": -0.28, "C8": -0.02, "C10": -0.03, "O12": -0.85}, "work_function_eV": {"clean": 5.75, "with_it": 5.15}, "d_band_centre_of_the_bonded_atoms_when_clean_eV": -2.13, "largest_move_of_a_slab_atom_Å": 0.17, "wavenumbers_cm-1": "1435i 127 154 242 257 288 299 384 411 448 492 501 518 527 561 602 711 750 816 826 885 902 1039 1053 1095 1120 1149 1171 1197 1253 1315 1334 1385 3017 3101 3117", "structure_Å": "C1 0.00 0.00 1.31; C2 0.86 -0.88 2.08; H3 1.55 -0.44 2.82; C4 0.64 -2.38 2.14; C5 1.66 -3.30 1.61; C6 1.39 -4.66 2.07; H7 2.47 -5.64 2.04; C8 0.29 -4.52 3.01; H9 -0.16 -5.34 3.55; C10 -0.13 -3.20 3.08; H11 -0.94 -2.82 3.70; O12 3.38 -6.35 1.68; Ir(s) -1.42 -0.59 0.06; Ir(s) 1.50 -0.59 0.01; Ir(s) 0.10 1.73 0.14; Ir(s) -0.01 -2.88 0.04; Ir(s) 2.84 -2.94 0.06; Ir(s) 1.26 -5.27 0.04; Ir(s) 2.74 -7.59 0.10; Ir(s) 4.20 -5.35 0.08"}}, "run_times": ["a search for a fragment's poses with the learned potential PET-MAD (107 atoms): 743 s on 16 vCPUs (AMD EPYC).", "a search for a step's saddles with the learned potential PET-MAD (108 atoms): 1,324 s on 16 vCPUs (AMD EPYC).", "rev-vdW-DF2 search for a saddle and its ends in our DFT code, with the learned potential PET-MAD choosing the steps, 2 runs (108 atoms): 794 to 1,074 s each on 16 vCPUs (AMD EPYC).", "rev-vdW-DF2 relaxation of a slab in our DFT code (96 atoms): 58 s on 16 vCPUs (AMD EPYC).", "rev-vdW-DF2 single point on a slab in our DFT code, with a search for lower electronic states, 3 runs (96 to 108 atoms): 37 to 599 s each on 16 vCPUs (AMD EPYC).", "r²SCAN+rVV10 single point on a slab in our DFT code, with a search for lower electronic states, 2 runs (96 to 108 atoms): 276 to 378 s each on 16 vCPUs (AMD EPYC).", "optB88-vdW single point on a slab in our DFT code, with a search for lower electronic states, 2 runs (96 to 108 atoms): 70 to 125 s each on 16 vCPUs (AMD EPYC).", "RPBE single point on a slab in our DFT code, with a search for lower electronic states, 2 runs (96 to 108 atoms): 52 to 79 s each on 16 vCPUs (AMD EPYC).", "searches for saddles and their ends with a learned potential, and not DFT (108 atoms): 18 s on one shared H100.", "rev-vdW-DF2 force constants of an adsorbate by finite differences in our DFT code, 2 runs (108 atoms): 1,306 to 1,318 s each on 16 vCPUs (AMD EPYC)."]}